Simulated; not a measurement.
{"reaction": "InH2(NHtBu) → InH2 + NHtBu", "what": "Loss of NHtBu from (tert-butylamido)dihydridoindium as a radical, in the gas", "ligands": {"NHtBu": "tert-butylamido"}, "about": "Each species is calculated as one uncharged molecule in vacuum, in its lowest form found, whatever its form in a real solid, liquid or vapour. Molecules are chosen to fill series, and some have never been made.", "series": ["Loss of NHtBu from MH2(NHtBu) as a radical, in the gas", "Loss of X from InH2X as a radical, in the gas", "Loss of NHtBu from In(NHtBu)Z2 as a radical, in the gas"], "method": {"program": "The DFT code, in Gaussian basis sets, with all electrons and scalar relativity (X2C).", "structures": "Shapes, conformers and spins were searched with the learned potential OrbMol-v2. The lowest few of each spin were then relaxed in PBE0-D3(BJ), which also gave the harmonic vibrations. That used x2c-TZVPPall on C and H, and the energies' basis on other atoms.", "energies": "Single points on those structures, each with a search for lower electronic states, in x2c-TZVPPall (quadruple zeta from K on) with added diffuse functions, and with no counterpoise correction. Open shells are unrestricted, and so is a singlet where that lowers it. Each species has the spin that is lowest in ωB97M-V, which is the main method. ωB97M(2) is a double hybrid.", "CCSD(T)": "On restricted Hartree–Fock orbitals, in x2c-TZVPPall, plus MP2's change on going to x2c-QZVPPall with added diffuse functions. Hf to Hg instead have cc-pwCVTZ-PP and cc-pwCVQZ-PP, with core potentials. The valence is correlated, with any shells just under it, and the rest is frozen. It isn't extrapolated to a complete basis.", "thermal_terms": "An ideal gas at 1 bar, of rigid rotors with PBE0-D3(BJ)'s unscaled harmonic vibrations. The entropy of modes under about 100 cm⁻¹ is damped by Grimme's formula. Only one conformer counts, so entropies and free energies of floppy molecules are rough. All the methods share these terms, and the spin–orbit shift.", "charges_and_bond_orders": "Intrinsic charges and spin populations come from the DFT code's own form of intrinsic atomic orbitals, and bond orders are Wiberg–Mayer indices in similar orbitals.", "spin_orbit_coupling": "Its shift is that of self-consistent two-component PBE0, in a triple-zeta basis with spin–orbit core potentials on heavy atoms. A light degenerate radical has its first-order lowering instead, and a free F, Cl or Br atom has its hydride's shift plus that lowering (an atom's from the DFT code's built-in PBE atom)."}, "check_against_measurements": "This reaction counts as unchecked, as the check had too few cases like it. On 36 measured main-group bond enthalpies (nearly all to H, halogens or alkyls, and none of them to Ga or In), ωB97M-V is off by a mean of 10 kJ/mol (3.1%), and passes the marks that were set beforehand.", "check_of_the_search": "Of 139 random reactions that were searched again, with 2.5 times the effort and other random starts, 0 of 263 species and 2 of 32 saddles came out over 4 kJ/mol lower. The largest fall in a barrier was 41 kJ/mol (13%). The reaction enthalpies moved by a mean of 0.1 kJ/mol (0.04%). That leaves out 1 whose repeat hadn't ended.", "products_less_reactants": {"enthalpy_at_298_K_kJ_per_mol": {"ωB97M-V": 298.5, "PBE0-D3(BJ)": 283.8, "r²SCAN-D4": 275.2, "ωB97M(2)": 306.3, "CCSD(T)": 303.7}, "agreement": "The 5 values agree on its sign. They span 31 kJ/mol, or 10% of ωB97M-V's.", "its_parts_kJ_per_mol": {"ωB97M-V electronic energy": 312.7, "spin–orbit shift": -0.3, "PBE0-D3(BJ) zero-point energy": -17.5, "heating to 298 K": 3.5}, "PBE0-D3(BJ)_entropy_at_298_K_J_per_mol_K": 172, "ωB97M-V_Gibbs_energy_at_1_bar_kJ_per_mol": {"298 K": 247, "500 K": 211, "700 K": 176}, "D3(BJ)_dispersion's_part_of_PBE0's_value_kJ_per_mol": 9.9}, "the_broken_bond_in_PBE0-D3(BJ)": {"ligand": "NHtBu", "distances_Å": {"In–N": 2.016}, "bond_order": 1.04, "relaxed_force_constant_N_per_m": 294, "ligand's_intrinsic_charge_e": -0.31, "ligand's_Bader_charge_e": -0.53, "electronic_energy_to_part_the_unrelaxed_fragments_kJ_per_mol": 304, "their_relaxation_afterwards_kJ_per_mol": {"the rest": -4, "the ligand": -4}}, "ceilings_on_the_rate": {"method": "A rough ceiling, as no path was searched: the equilibrium constant, times the rate at which the two products would rejoin if every collision of hard spheres 5 Å across did so, and at most kT/h. A barrier to rejoining, a change of spin or the need to line up makes the real rate lower, perhaps by powers of ten. It's the forward rate alone, in the high-pressure limit, so a small molecule at a reactor's pressure can be far slower, and a surface far faster. The rates aren't checked against measurements, and an error of 10 kJ/mol changes one 8-fold at 300 °C. The methods share their entropies, whose error can be tenfold too, and isn't in the spread.", "200 °C": {"log10_of_the_rate_per_s": {"ωB97M-V": -14.1, "PBE0-D3(BJ)": -12.5, "r²SCAN-D4": -11.5, "ωB97M(2)": -15.0, "CCSD(T)": -14.7}, "spread_across_methods_in_powers_of_ten": 3.4, "in_ωB97M-V": {"set_by": "the products' parting", "ΔH_kJ_per_mol": 297, "log10_of_the_prefactor_of_exp(−ΔH/RT)_per_s": 18.7}}, "300 °C": {"log10_of_the_rate_per_s": {"ωB97M-V": -8.4, "PBE0-D3(BJ)": -7.0, "r²SCAN-D4": -6.3, "ωB97M(2)": -9.1, "CCSD(T)": -8.9}, "spread_across_methods_in_powers_of_ten": 2.8, "in_ωB97M-V": {"set_by": "the products' parting", "ΔH_kJ_per_mol": 296, "log10_of_the_prefactor_of_exp(−ΔH/RT)_per_s": 18.6}}, "400 °C": {"log10_of_the_rate_per_s": {"ωB97M-V": -4.4, "PBE0-D3(BJ)": -3.2, "r²SCAN-D4": -2.6, "ωB97M(2)": -5.0, "CCSD(T)": -4.8}, "spread_across_methods_in_powers_of_ten": 2.4, "in_ωB97M-V": {"set_by": "the products' parting", "ΔH_kJ_per_mol": 295, "log10_of_the_prefactor_of_exp(−ΔH/RT)_per_s": 18.6}}}, "species": [{"species": "InH2(NHtBu)", "name": "(tert-butylamido)dihydridoindium", "formula": "C4H12InN", "spin": "singlet", "starts_relaxed": {"by the learned potential": 32, "by DFT, until clearly higher": 3}, "in_PBE0-D3(BJ)": {"bonds_to_the_centre": [{"ligand": "H", "count": 2, "distances_Å": {"In–H": 1.71}, "bond_order": 0.93, "relaxed_force_constant_N_per_m": 198, "ligand's_intrinsic_charge_e": -0.17}, {"ligand": "NHtBu", "count": 1, "distances_Å": {"In–N": 2.016}, "bond_order": 1.04, "relaxed_force_constant_N_per_m": 294, "ligand's_intrinsic_charge_e": -0.31}], "angles_degrees": {"H–In–H": [129], "H–In–N": [111, 120]}, "centre's_charge_e": {"intrinsic": 0.66, "Bader": 1.23}, "dipole_moment_D": 0.54, "highest_filled_level_eV": -6.38, "orbital_gap_eV": 5.25, "zero_point_energy_kJ_per_mol": 392.8, "entropy_at_298_K_J_per_mol_K": 394, "strongest_harmonic_infrared_bands_[cm⁻¹,km/mol]": [[481, 157], [568, 174], [1263, 131], [1833, 196], [1853, 132]], "atoms_Å": "In 0.000 0.000 0.000; H -0.231 -1.161 -1.234; H -1.151 0.689 1.072; C 3.012 -0.531 -1.380; C 3.144 0.501 -0.272; C 3.685 1.807 -0.858; C 4.121 -0.018 0.786; N 1.845 0.738 0.337; H 2.325 -0.185 -2.157; H 3.980 -0.718 -1.845; H 2.635 -1.479 -0.990; H 4.672 1.665 -1.303; H 3.007 2.185 -1.625; H 3.773 2.568 -0.079; H 4.219 0.703 1.602; H 3.758 -0.957 1.207; H 5.115 -0.185 0.364; H 1.913 1.420 1.079"}}, {"species": "InH2", "name": "indium dihydride", "formula": "H2In", "spin": "doublet", "⟨S²⟩_in_ωB97M-V": 0.753, "starts_relaxed": {"by the learned potential": 8, "by DFT, until clearly higher": 3}, "in_PBE0-D3(BJ)": {"bonds_to_the_centre": [{"ligand": "H", "count": 2, "distances_Å": {"In–H": 1.758}, "bond_order": 0.94, "relaxed_force_constant_N_per_m": 160, "ligand's_intrinsic_charge_e": -0.17}], "angles_degrees": {"H–In–H": [121]}, "centre's_charge_e": {"intrinsic": 0.35, "Bader": 0.72}, "centre's_intrinsic_spin_population": 0.8, "dipole_moment_D": 0.42, "highest_filled_level_eV": -5.42, "orbital_gap_eV": 2.86, "zero_point_energy_kJ_per_mol": 23.4, "entropy_at_298_K_J_per_mol_K": 234, "strongest_harmonic_infrared_bands_[cm⁻¹,km/mol]": [[605, 144], [1625, 130], [1686, 473]], "atoms_Å": "In 0.000 0.000 0.000; H 0.752 0.451 -1.524; H 0.871 -0.969 1.181"}}, {"species": "NHtBu", "name": "tert-butylaminyl radical", "formula": "C4H10N", "smiles": "CC(C)(C)[NH]", "spin": "doublet", "⟨S²⟩_in_ωB97M-V": 0.754}], "run_times": ["search over shapes, conformers and spins, with the learned potential OrbMol-v2, 3 runs (3 to 18 atoms): 9 to 115 s each on 4 vCPUs (AMD EPYC).", "PBE0-D3(BJ) relaxations and vibrations, in the DFT code (18 atoms): 296 s on 8 vCPUs (AMD EPYC).", "single points in four functionals, with PBE0's charges and bond orders, in the DFT code (18 atoms): 123 s on 8 vCPUs (AMD EPYC).", "PBE0-D3(BJ) relaxations and vibrations, in the DFT code, 2 runs (3 to 15 atoms): 48 to 54 s each on 4 vCPUs (AMD EPYC).", "single points in four functionals, with PBE0's charges and bond orders, in the DFT code, 2 runs (3 to 15 atoms): 19 to 65 s each on 4 vCPUs (AMD EPYC).", "PBE0 single points without and with spin–orbit coupling, in the DFT code, 3 runs (3 to 18 atoms): 9 to 109 s each on 4 vCPUs (AMD EPYC).", "CCSD(T) in a triple-zeta basis, and MP2 in a quadruple-zeta one, in the DFT code, 2 runs (15 to 18 atoms): 133 to 228 s each on 16 vCPUs (AMD EPYC).", "CCSD(T) in a triple-zeta basis, and MP2 in a quadruple-zeta one, in the DFT code (3 atoms): 17 s on 4 vCPUs (AMD EPYC).", "PBE0-D3(BJ) single points of the two unrelaxed fragments, in the DFT code (15 atoms): 8 s on 4 vCPUs (AMD EPYC)."]}